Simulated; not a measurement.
{"formula": "AlGeTe", "space_group": "R-3m", "property": "Seebeck coefficient against doping and temperature", "of": {"carriers": "holes"}, "method": {"name": "Boltzmann equation at a constant relaxation time, on HSE06's bands with spin–orbit coupling, as our own script fitted them to its levels and r²SCAN's", "program": "The DFT code and BoltzTraP2 26.3.1", "known_error": "In our tests on 16 doped crystals with gaps under 1 eV in r²SCAN, it missed 66 measured coefficients by 20 μV/K in the median, and nine in ten by under 70. Our checks add no k-points between the lines that a note describes, so a value can occasionally be off by several times what they show, above all where many bands cross near an edge, as in a supercell."}, "notes": ["Each mass is that of one parabolic band with as many holes and the same conductivity or Seebeck coefficient.", "The values without an axis are for grains of all orientations side by side.", "While one sign of carrier conducts, the coefficient depends on how the relaxation time changes with energy, and not on its length. The second set of values has scattering in proportion to the density of states, which in doped crystals missed measurements by more, nearly always falling short, and sometimes had the wrong sign.", "The highest power factor is sought among the dopings of 10¹⁷ to 10²¹ per cm³ that give the coefficient the carriers' own sign, and leave the Fermi level within 0.5 eV of the gap.", "Doping only moves the Fermi level in the static crystal's bands, which is crude at 10²¹ per cm³. Phonon drag and polarons are left out, and whether the crystal can be so doped or so heated isn't calculated.", "The remaining notes are on the crystal's structure and ground state.", "Without spin–orbit coupling, a narrow gap in r²SCAN+rVV10 of a compound of Sb, Te, Hg or Tl can be too wide as well as too narrow."], "caution": "Some of these results are doubtful; see the notes after them.", "structure": {"cell": {"a": 4.055, "c": 35.526}, "sites": [["Al", "6c", 0, 0, 0.2472], ["Ge", "6c", 0, 0, 0.1782], ["Te", "6c", 0, 0, 0.3839]], "relaxed_in": "r²SCAN+rVV10", "starting_structure": "a calculated one, made by putting other elements into a structure from the Materials Project or the Crystallography Open Database and relaxing it with the learned potential PET-OMat"}, "values": {"net_doping_per_cm3": [1e+18, 1e+19, 1e+20, 1e+21], "seebeck_coefficient_microvolt_per_K": {"300 K": [381, 195, 64, null], "600 K": [479, 285, 119, null], "900 K": [538, 342, 163, null]}, "seebeck_coefficient_with_scattering_by_density_of_states_microvolt_per_K": {"300 K": [321, 142, 33, null], "600 K": [418, 226, 70, null], "900 K": [472, 278, 103, null]}, "seebeck_coefficient_by_axis_microvolt_per_K": {"a": {"300 K": [383, 199, 71, null], "600 K": [490, 297, 133, null], "900 K": [558, 364, 189, null]}, "c": {"300 K": [380, 194, 61, null], "600 K": [475, 281, 112, null], "900 K": [529, 333, 151, null]}}, "conductivity_over_relaxation_time_1e18_per_ohm_m_s": {"300 K": [0.088, 0.85, 7.1, null], "600 K": [0.077, 0.76, 6.7, null], "900 K": [0.069, 0.69, 6.3, null]}, "conductivity_over_relaxation_time_by_axis_1e18_per_ohm_m_s": {"a": {"300 K": [0.035, 0.34, 3.1, null], "600 K": [0.032, 0.32, 3.0, null], "900 K": [0.031, 0.31, 3.0, null]}, "c": {"300 K": [0.19, 1.9, 15, null], "600 K": [0.17, 1.6, 14, null], "900 K": [0.15, 1.4, 13, null]}}, "undoped_seebeck_coefficient_microvolt_per_K": {"600 K": -404, "900 K": -214}, "undoped_seebeck_coefficient_with_scattering_by_density_of_states_microvolt_per_K": {"600 K": -755, "900 K": -327}, "undoped_seebeck_coefficient_by_axis_microvolt_per_K": {"a": {"600 K": -890, "900 K": -582}, "c": {"600 K": 580, "900 K": 374}}, "undoped_conductivity_over_relaxation_time_1e18_per_ohm_m_s": {"600 K": 3.1e-05, "900 K": 0.0031}, "undoped_conductivity_over_relaxation_time_by_axis_1e18_per_ohm_m_s": {"a": {"600 K": 3.1e-05, "900 K": 0.0029}, "c": {"600 K": 3.1e-05, "900 K": 0.0036}}, "undoped_carriers_of_each_sign_per_cm3": {"600 K": 140000000000000.0, "900 K": 1.8e+16}, "fermi_level_below_the_valence_band_top_eV": {"300 K": [-0.05, 0.02, 0.16, null], "600 K": [-0.16, -0.03, 0.14, null], "900 K": [-0.29, -0.11, 0.11, null]}, "conductivity_mass_in_electron_masses": {"300 K": [0.32, 0.33, 0.4, null], "600 K": [0.36, 0.37, 0.42, null], "900 K": [0.41, 0.41, 0.45, null]}, "seebeck_mass_in_electron_masses": {"300 K": [0.42, 0.43, 0.47, null], "600 K": [0.45, 0.45, 0.48, null], "900 K": [0.47, 0.48, 0.5, null]}, "highest_power_factor_over_relaxation_time_1e10_W_per_m_K2_s": {"300 K": 3.6, "600 K": 9.6, "900 K": 17}, "doping_at_that_power_factor_per_cm3": {"300 K": 3e+19, "600 K": 7e+19, "900 K": 1e+20}, "seebeck_coefficient_at_that_power_factor_microvolt_per_K": {"300 K": 131, "600 K": 140, "900 K": 139}, "gap_of_these_bands_eV": 1.19}, "ground_state": {"method": "r²SCAN+rVV10", "program": "dft", "energy_above_hull_meV_per_atom": 0, "magnetic_order": "none"}, "notes_on_the_results": {"notes": ["The bands are r²SCAN's, corrected by a fit to HSE06's own levels at 40 k-points. Near the edges the fit misses a point that is left out of it by about 1 meV, on average.", "The bands have a gap of 1.19 eV, against a gap of 0.85 eV in r²SCAN with spin–orbit coupling.", "Within 0.3 eV of their top, the valence bands have maxima at the zone-boundary point k = (0, 0, 1.5) (one valley). Here k is in the reciprocal axes of the conventional cell. Valleys with a barrier of under 15 meV between them count as one. Where two bands cross, the interpolation can make the crossing look like a valley.", "The sums count the calculated bands' states within 1.2 eV of the band edges, with BoltzTraP2's limit on the Fermi function's argument (fd._FD_XMAX) set to 60. For the second set, our script finds the mean squared velocity at each energy in bins of 0.005 meV, on up to eight randomly shifted k-meshes.", "BoltzTraP2 interpolated the bands from 774 k-points that symmetry leaves distinct, and misses further points near the edges by about 1 meV. The crystal's lattice planes lie up to 11.8 Å apart, so each k-point near a band edge was put on a line of 16 across the zone, at right angles to those planes. As a check, the sums were repeated with lines of half as many, and with a Fourier series that is smoother from one line to the next, each time with other random shifts. That changes the given tables of Seebeck coefficients and conductivities by 2% or less, with a coefficient's size taken as at least 86 μV/K and at most 500.", "The undoped values hang on the gap, and the coefficient above all on the assumption that electrons and holes have the same relaxation time. At 600 and 900 K they hold only for a perfect crystal, since a real one's defects can outnumber so few carriers. At 300 K so few carriers cross the gap that they aren't given.", "A null Seebeck coefficient at one doping is where the Fermi level would lie over 0.5 eV beyond the gap, which wasn't calculated."]}, "run_times": {"this_property": ["r²SCAN single point, 2 runs (6 atoms): 5 s (64 k-points) and 9 s (338 k-points) on 4 vCPUs.", "r²SCAN single point with band energies, 2 runs (6 atoms, 128 k-points): 6 s (bands at 3 k-points) and 12 s (bands at 88 k-points) on 4 vCPUs (AMD EPYC).", "r²SCAN+SOC single point with band energies, 4 runs (6 atoms, 98 k-points): from 8 s (bands at 30 k-points) to 12 s (bands at 76 k-points) on 16 vCPUs (AMD EPYC), summing to 41 s.", "r²SCAN+SOC single point with band energies, 2 runs (6 atoms, 98 k-points): 15 s (bands at 8 k-points) and 16 s (bands at 16 k-points) on 4 vCPUs (AMD EPYC).", "Gaussian-process model of a hybrid's correction to the bands, 3 runs: 1 s each on 4 vCPUs (AMD EPYC), summing to 3 s.", "HSE06+SOC single point with band energies, 2 runs (6 atoms, 49 k-points, light settings): 62 s (bands at 14 k-points) and 79 s (bands at 18 k-points) on 16 vCPUs (AMD EPYC).", "r²SCAN+SOC single point with band energies, 4 runs (6 atoms, 98 k-points): from 19 s to 24 s (both of those: bands at 152 k-points) on 16 vCPUs (Intel Xeon), summing to 85 s.", "BoltzTraP2, band interpolation and Boltzmann transport, 3 runs (6 atoms, 7 bands): from 31 s to 49 s (both of those: 774 irreducible k-points) on 4 vCPUs (AMD EPYC), summing to 1.9 min.", "BoltzTraP2, band interpolation and search for valleys (6 atoms, 7 bands, 173 irreducible k-points): 14 s on 4 vCPUs (AMD EPYC).", "Together these used 84 vCPU-minutes."]}}